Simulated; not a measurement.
{"formula": "Pr2HfS5", "space_group": "Pnma", "property": "band gap under pressure", "method": {"name": "r²SCAN, from cells of slightly less and more volume with the shape and atoms relaxed, at 0 K", "program": "our DFT code", "known_error": "In our tests of r²SCAN on nine mostly stiff crystals without moments, the gap's dE/d ln V was on average 1.0 eV from the measured one and its dE/dP 7 meV per GPa, though a soft crystal's error per GPa can be many times that; none of those tests used our PAW files with 4f in the core."}, "notes": ["With 4f held in the core, the band edges are those of the other electrons, and the real crystal may have a 4f level between them.", "The slopes leave out spin–orbit coupling, which can change them.", "The remaining notes are on the crystal's structure and ground state.", "Pr is calculated as trivalent, with its 4f electrons held in the core, so their moment and levels are left out. Its PAW file is pslibrary's, regenerated with an added f projector that was set by agreement with VASP.", "The gap in r²SCAN is typically 20 to 30% too narrow, by our tests.", "The ground state's values with spin–orbit coupling are our DFT code's without it, plus the changes that VASP finds in r²SCAN, since our DFT code can't add it with our PAW files that hold 4f electrons in the core."], "caution": "Some of these results are doubtful; see the notes after them.", "values": {"gap_slope_with_pressure_meV_per_GPa": -6.1, "gap_slope_with_log_volume_eV": 0.48, "least_direct_gap_slope_with_log_volume_eV": 0.48, "hydrostatic_bulk_modulus_GPa": 79.2}, "structure": {"cell": {"a": 11.625, "b": 8.07, "c": 7.413}, "sites": [["Pr", "8d", 0.1745, 0.0004, 0.0426], ["Hf", "4c", 0.4925, 0.25, 0.0719], ["S", "4c", 0.205, 0.25, 0.3293], ["S", "4c", 0.3148, 0.25, 0.8502], ["S", "4c", 0.4947, 0.25, 0.4401], ["S", "8d", 0.0807, 0.0342, 0.6681]], "relaxed_in": "r²SCAN", "starting_structure": "a calculated one from the Materials Project"}, "ground_state": {"method": "r²SCAN", "program": "our DFT code", "energy_above_hull_meV_per_atom": 0, "band_gap_eV": 1.34, "band_gap_with_spin_orbit_eV": 1.31, "magnetic_order_without_4f_moments": "none"}, "notes_on_the_results": {"notes": ["With 2% less and more volume (steps of 0.02 in ln V), and the shape and atoms relaxed, the pressure changes by +1.63 and −1.54 GPa, which is a bulk modulus of 79.2 GPa. Each 1% of volume changes a by 0.54%, b by 0.07% and c by 0.40%.", "The r²SCAN gap changes by −8 meV when squeezed and by +11 meV when stretched, so dE/d ln V is 0.48 eV and dE/dP is −6.1 meV per GPa.", "The gap stays direct, so the least direct gap has nearly the same slope.", "A slope of under 1 eV in the volume is within the method's error, so even its sign is unsure."]}, "run_times": {"this_property": ["Our DFT code, r²SCAN relaxation in a fixed cell, 6 runs (32 atoms, 72 k-points): from 29 s (1 step) to 2.5 min (4 steps) on 16 vCPUs (Intel Xeon), summing to 10 min.", "Our DFT code, r²SCAN single point with band energies, 3 runs (32 atoms, 18 k-points, bands at 42 k-points): 24 to 31 s each on 16 vCPUs (Intel Xeon), summing to 81 s.", "Together these used 3.1 vCPU-hours."]}}